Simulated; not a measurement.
{"formula": "BaSi2O5", "space_group": "C2/c", "property": "phonon spectrum", "method": {"name": "harmonic phonons by finite displacements in r²SCAN", "program": "The DFT code for the forces and phonopy 4.13 for the interpolation, with our own scripts for the force constants and sums", "known_error": "In our tests of r²SCAN on insulators without moments, the highest optical frequency at Γ, without any longitudinal shift, was typically 1.3% from the measured one (91 crystals) and the entropy at 298 K 1.2% (62), with nine in ten within about 6 and 4%, but one soft polar mode was 30% too low."}, "notes": ["The force constants are from frozen waves at 6 distinct wavevectors, on a superlattice that is at least 9 Å across.", "The LO–TO splitting is from Born charges and ε∞ found by perturbation theory with r²SCAN.", "On a superlattice under 10 Å across the displacements may be off by 5% or more, since it has few of the long waves on which they rest.", "The sums over the modes are given whether or not the crystal survives to each temperature, and leave out anharmonicity and thermal expansion.", "An instability between the calculated wavevectors could be missed, as could a weak one to a uniform strain.", "The Debye temperature is that of a Debye spectrum with the same mean frequency, and can lie far from the usual one, which rests on the sound waves.", "The dispersion's lines are in the reciprocal axes of the conventional cell, and run from Γ up to the wave that doubles the primitive cell. A point with * is interpolated, which is least sure for the lowest branches, and can make a real mode imaginary. At ζ = 0 the longitudinal modes have their shift for that direction. On a superlattice under 10 Å across, a low mode with * can be off by half or more, as one was in our test of HfVGe. Only the lowest and the highest modes are listed, and … stands for the rest.", "Wavevectors q are in the reciprocal axes of the conventional cell.", "The remaining notes are on the crystal's structure and ground state.", "The gap in r²SCAN is typically 20 to 30% too narrow, by our tests."], "structure": {"cell": {"a": 23.231, "b": 4.657, "c": 13.655, "beta": 97.53}, "sites": [["Ba", "4a", 0, 0, 0], ["Ba", "8f", 0.1638, 0.4523, 0.4362], ["Si", "8f", 0.0664, 0.1069, 0.7711], ["Si", "8f", 0.1022, 0.4116, 0.1504], ["Si", "8f", 0.237, 0.3758, 0.1795], ["O", "4e", 0, 0.77, 0.25], ["O", "8f", 0.0705, 0.4665, 0.5498], ["O", "8f", 0.0693, 0.1217, 0.1807], ["O", "8f", 0.0864, 0.0064, 0.3789], ["O", "8f", 0.1077, 0.3792, 0.7476], ["O", "8f", 0.1687, 0.322, 0.1355], ["O", "8f", 0.2297, 0.0072, 0.9061], ["O", "8f", 0.2369, 0.4354, 0.7806]], "relaxed_in": "r²SCAN", "starting_structure": "a measured one from the Crystallography Open Database"}, "values": {"has_imaginary_modes": false, "highest_frequency_cm-1": 1182, "optical_frequencies_at_gamma_cm-1": [38, 51, 52, 53, 56, 60, 65, 68, 71, 74, 77, 78, 81, 82, 86, 87, 90, 92, 95, 97, 97, 111, 112, 113, 113, 116, 119, 124, 131, 135, 147, 149, 151, 163, 168, 173, 184, 186, 188, 189, 192, 205, 217, 219, 220, 222, 233, 251, 259, 265, 267, 272, 281, 287, 287, 293, 302, 305, 305, 315, 316, 318, 319, 359, 369, 371, 376, 392, 395, 399, 401, 412, 416, 419, 423, 429, 429, 448, 450, 456, 459, 465, 465, 478, 478, 478, 479, 497, 500, 501, 502, 515, 527, 530, 531, 574, 579, 588, 592, 700, 707, 707, 711, 746, 748, 757, 761, 786, 793, 793, 796, 966, 968, 976, 979, 989, 989, 993, 997, 1000, 1003, 1021, 1022, 1027, 1028, 1031, 1045, 1048, 1051, 1079, 1079, 1082, 1083, 1084, 1084, 1097, 1102, 1113, 1113, 1122, 1182], "frequencies_at_zone_boundary_cm-1": {"q = (1, 0, 0)": [25, 30, 34, 36, 44, 47, 54, 57, 61, 61, 62, 66, 72, 75, 77, 77, 84, 85, 86, 90, 95, 97, 105, 105, 110, 112, 112, 118, 124, 127, 129, 130, 137, 144, 144, 146, 158, 163, 173, 182, 183, 184, 191, 192, 204, 217, 233, 238, 239, 242, 244, 248, 257, 263, 270, 278, 288, 291, 297, 300, 303, 309, 322, 325, 331, 334, 343, 349, 367, 382, 382, 386, 390, 393, 417, 419, 428, 430, 436, 443, 452, 459, 460, 461, 461, 462, 485, 487, 491, 492, 493, 495, 505, 511, 512, 520, 542, 550, 550, 558, 599, 604, 687, 693, 728, 728, 738, 743, 764, 767, 782, 786, 797, 799, 973, 974, 976, 979, 989, 989, 999, 1000, 1002, 1014, 1016, 1021, 1039, 1040, 1042, 1044, 1051, 1055, 1077, 1078, 1082, 1082, 1085, 1086, 1093, 1102, 1127, 1128, 1151, 1162], "q = (1, 0, 1/2)": [29, 29, 42, 42, 49, 49, 53, 53, 62, 62, 66, 66, 71, 71, 82, 82, 85, 85, 88, 88, 98, 98, 101, 101, 104, 104, 114, 114, 120, 120, 132, 132, 137, 137, 148, 148, 161, 161, 177, 177, 187, 187, 195, 195, 209, 209, 236, 236, 242, 242, 245, 245, 261, 261, 275, 275, 287, 287, 300, 300, 306, 306, 323, 323, 333, 333, 344, 344, 374, 374, 386, 386, 391, 391, 419, 419, 429, 429, 442, 442, 449, 449, 460, 460, 462, 462, 486, 486, 489, 489, 494, 494, 510, 510, 517, 517, 544, 544, 553, 553, 602, 602, 692, 692, 729, 729, 740, 740, 766, 766, 783, 783, 799, 799, 975, 975, 975, 975, 989, 989, 998, 998, 1008, 1008, 1024, 1024, 1030, 1030, 1042, 1042, 1048, 1048, 1078, 1078, 1082, 1082, 1085, 1085, 1097, 1097, 1142, 1142, 1154, 1154], "q = (0, 0, 1/2)": [33, 33, 36, 36, 48, 48, 56, 56, 63, 63, 73, 73, 74, 74, 75, 75, 84, 84, 88, 88, 93, 93, 95, 95, 106, 106, 112, 112, 118, 118, 134, 134, 145, 145, 149, 149, 172, 172, 182, 182, 186, 186, 196, 196, 210, 210, 223, 223, 228, 228, 259, 259, 264, 264, 280, 280, 284, 284, 300, 300, 304, 304, 312, 312, 322, 322, 363, 363, 374, 374, 395, 395, 400, 400, 414, 414, 421, 421, 429, 429, 449, 449, 458, 458, 465, 465, 478, 478, 479, 479, 499, 499, 501, 501, 528, 528, 531, 531, 576, 576, 592, 592, 706, 706, 710, 710, 747, 747, 760, 760, 793, 793, 796, 796, 967, 967, 977, 977, 989, 989, 996, 996, 1002, 1002, 1025, 1025, 1030, 1030, 1036, 1036, 1052, 1052, 1080, 1080, 1083, 1083, 1085, 1085, 1106, 1106, 1114, 1114, 1182, 1182], "q = (1/2, 1/2, 0)": [48, 51, 52, 60, 61, 67, 71, 72, 74, 76, 79, 82, 89, 90, 92, 93, 96, 99, 102, 104, 108, 111, 112, 118, 120, 125, 131, 134, 141, 143, 144, 146, 149, 157, 161, 161, 163, 170, 173, 178, 212, 214, 222, 223, 247, 249, 254, 258, 258, 262, 269, 270, 279, 284, 287, 287, 292, 293, 295, 303, 308, 309, 318, 319, 323, 332, 340, 344, 349, 352, 354, 359, 375, 384, 389, 390, 398, 399, 400, 404, 411, 413, 430, 434, 446, 447, 467, 468, 473, 475, 488, 488, 507, 508, 513, 513, 621, 625, 626, 628, 631, 634, 685, 690, 699, 699, 709, 711, 763, 764, 774, 776, 781, 785, 976, 977, 986, 988, 998, 998, 1028, 1031, 1034, 1035, 1036, 1040, 1045, 1046, 1051, 1051, 1056, 1056, 1061, 1063, 1063, 1064, 1082, 1084, 1086, 1087, 1098, 1103, 1109, 1111], "q = (1/2, 1/2, 1/2)": [49, 51, 56, 56, 66, 71, 71, 73, 75, 81, 81, 83, 84, 87, 89, 93, 96, 98, 102, 104, 109, 111, 114, 117, 122, 126, 131, 134, 140, 142, 145, 149, 150, 154, 155, 156, 161, 166, 177, 178, 213, 214, 223, 224, 248, 248, 256, 258, 261, 262, 267, 268, 282, 283, 287, 290, 290, 290, 295, 299, 307, 309, 320, 321, 325, 328, 339, 340, 351, 354, 356, 358, 378, 383, 390, 393, 396, 399, 402, 402, 410, 413, 431, 432, 447, 447, 467, 468, 473, 474, 488, 488, 507, 508, 513, 513, 623, 625, 627, 628, 629, 632, 687, 688, 699, 699, 709, 711, 764, 764, 774, 776, 782, 783, 977, 977, 987, 987, 998, 998, 1029, 1031, 1032, 1035, 1036, 1038, 1044, 1045, 1053, 1053, 1054, 1057, 1059, 1063, 1064, 1064, 1081, 1085, 1085, 1088, 1100, 1100, 1110, 1111]}, "dispersion_cm-1": {"(ζ, 0, 0)": {"ζ = 0": [0, 0, 0, 38, 51, 52, 53, 56, 60, 65, 68, 71, 74, 77, 78, 81, 82, "…", 1102, 1113, 1113, 1122, 1135, 1182], "ζ = 1/2*": [21, 21, 36, 40, 42, 52, 54, 56, 61, 62, 63, 65, 66, 75, 79, 80, "…", 1106, 1119, 1133, 1135, 1175], "ζ = 1": [25, 30, 34, 36, 44, 47, 54, 57, 61, 61, 62, 66, 72, 75, 77, "…", 1102, 1127, 1128, 1151, 1162]}, "(0, ζ, 0)": {"ζ = 0": [0, 0, 0, 38, 51, 52, 53, 56, 60, 65, 68, 71, 74, 77, 80, 81, 82, "…", 1102, 1113, 1122, 1123, 1182], "ζ = 1/2*": [47, 51, 56, 57, 66, 67, 69, 73, 74, 74, 79, 82, 89, 90, 92, "…", 1087, 1098, 1103, 1109, 1111], "ζ = 1": [25, 30, 34, 36, 44, 47, 54, 57, 61, 61, 62, 66, 72, 75, 77, "…", 1102, 1127, 1128, 1151, 1162]}, "(0, 0, ζ)": {"ζ = 0": [0, 0, 0, 38, 51, 52, 53, 56, 60, 65, 69, 71, 74, 77, 78, 81, 82, "…", 1102, 1113, 1122, 1182, 1182], "ζ = 1/4*": [18, 19, 31, 41, 47, 49, 52, 57, 57, 68, 71, 72, 74, 75, 78, "…", 1107, 1111, 1120, 1182, 1182], "ζ = 1/2": [33, 33, 36, 36, 48, 48, 56, 56, 63, 63, 73, 73, 74, 74, 75, 75, 84, 84, 88, 88, 93, 93, 95, 95, 106, 106, 112, 112, 118, 118, "…", 1083, 1083, 1085, 1085, 1106, 1106, 1114, 1114, 1182, 1182]}}, "density_of_states": {"bin_width_cm-1": 100, "percent_of_modes": [13, 16, 12, 11, 11, 5, 4, 6, 0, 4, 14, 3]}, "mean_frequency_cm-1": 473, "mean_frequency_by_element_cm-1": {"Ba": 91, "Si": 598, "O": 499}, "debye_temperature_of_the_mean_frequency_K": 907, "widest_gap_cm-1": 160, "branch_groups": [{"branches": 114, "range_cm-1": [0, 806], "kinetic_energy_percent": {"O": 60, "Si": 24, "Ba": 16}}, {"branches": 30, "range_cm-1": [966, 1182], "kinetic_energy_percent": {"O": 71, "Si": 29}}], "zero_point_energy_meV_per_atom": 88.0, "vibrational_free_energy_meV_per_atom": {"50 K": 88, "100 K": 86, "200 K": 76, "298 K": 59, "600 K": -23, "1000 K": -183}, "vibrational_entropy_J_per_K_mol_atoms": {"50 K": 2.1, "100 K": 5.9, "200 K": 13.1, "298 K": 19.0, "600 K": 32.4, "1000 K": 44.1}, "isochoric_heat_capacity_J_per_K_mol_atoms": {"50 K": 3.7, "100 K": 7.7, "200 K": 13.1, "298 K": 16.5, "600 K": 21.6, "1000 K": 23.6}, "isochoric_specific_heat_at_298_K_J_per_g_K": 0.483, "mean_on_site_force_constant_N_per_m": {"Ba": 84, "Si": 773, "O": 345}, "rms_displacement_along_one_axis_at_298_K_Å": {"Ba": 0.1, "Si": 0.083, "O": 0.116}, "rms_displacement_along_one_axis_at_0_K_Å": {"Ba": 0.04, "Si": 0.043, "O": 0.063}, "rms_displacement_by_axis_at_298_K_Å": {"Ba": {"a": 0.1, "b": 0.107, "c": 0.091}, "Si": {"a": 0.081, "b": 0.084, "c": 0.082}, "O": {"a": 0.119, "b": 0.12, "c": 0.109}}}, "measured": ["Measured on BaSi2O5 (Pnma): heat capacity 134.2 J/(mol K), or 16.77 J/(K·mol of atoms) (298 K).", "Measured on BaSi2O5 (Pnma): heat capacity 133.8 J/(mol K), or 16.72 J/(K·mol of atoms) (296.43 K).", "Measured on BaSi2O5 (Pnma): standard entropy 36.6 cal/(mol K), or 19.1 J/(K·mol of atoms) (298 K).", "Measured on BaSi2O5 (Pnma): standard entropy 36.6 cal/(mol K) (298 K).", "Measured on BaSi2O5 (Pnma): standard entropy 19.25 J/(K·mol of atoms) (298 K)."], "ground_state": {"method": "r²SCAN", "program": "dft", "energy_above_hull_meV_per_atom": 0, "magnetic_order": "none"}, "notes_on_the_results": {"notes": ["The optical frequencies at Γ are without the shift of the longitudinal modes, which takes none above the highest.", "The zone's boundary is listed only where a wave doubles the cell. The softest mode there has 58% of its kinetic energy on O, 29% on Ba and 13% on Si. O moves furthest."]}, "run_times": {"this_property": ["r²SCAN single point, 336 runs: from 15 s (48 atoms, 24 k-points) to 1.8 min (96 atoms, 12 k-points) on 16 vCPUs (AMD EPYC), summing to 3.7 h.", "r²SCAN DFPT permittivity and Born charges with their ground state (48 atoms, 15 k-points, further k-points of its own for the field's response): 22 s on 16 vCPUs (AMD EPYC 9R05).", "phonopy, phonon spectrum and thermal properties from given force constants (48 atoms): 23 s on 4 vCPUs (AMD EPYC).", "phonopy, phonon density of states from given force constants (48 atoms): 10 s on 4 vCPUs (AMD EPYC).", "phonopy, phonon dispersion from given force constants (48 atoms): 4 s on 4 vCPUs (AMD EPYC).", "Together these used 59 vCPU-hours."]}}